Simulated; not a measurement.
{"formula": "LaRu4P4", "space_group": "P4/mmm", "property": "plasma frequency and Fermi velocity", "method": {"name": "r²SCAN", "program": "The DFT code and BoltzTraP2 26.3.1", "known_error": "In our tests on 28 metals, its plasma frequencies missed the measured ones by 13% in the median and were mostly too high, most of all in the magnets Fe and FeSn, at 1.7 and 2.6 times the measured."}, "notes": ["BoltzTraP2 interpolated the bands from 780 irreducible k-points. The sums over the Fermi surface are at 300 K, without spin–orbit coupling. The plasma frequency is Drude's, unscreened. All electrons are taken to have one mean free path λ, which isn't calculated. Correlations that make electrons heavier are left out."], "structure": {"cell": {"a": 4.018, "c": 9.989}, "sites": [["La", "1a", 0, 0, 0], ["Ru", "4i", 0, 0.5, 0.2743], ["P", "2g", 0, 0, 0.3877], ["P", "2h", 0.5, 0.5, 0.1641]], "relaxed_in": "r²SCAN", "starting_structure": "a calculated one from the Open Quantum Materials Database"}, "values": {"plasma_frequency_eV": 2.81, "rms_fermi_velocity_1e5_m_per_s": 3.47, "resistivity_times_mean_free_path_1e-16_ohm_m2": 23.2, "lowest_plasma_frequency_eV": 2.5, "highest_plasma_frequency_eV": 2.95, "resistivity_times_mean_free_path_along_best_axis_1e-16_ohm_m2": 21.5, "resistivity_times_mean_free_path_along_worst_axis_1e-16_ohm_m2": 27.6}, "ground_state": {"method": "r²SCAN", "program": "dft", "energy_above_hull_meV_per_atom": 55, "magnetic_order": "none"}, "notes_on_the_results": {"notes": ["The plasma frequency is 2.95 eV in the ab plane and 2.50 along c, with a root mean square of 2.81. On their own k-mesh, these sums have 0.45 states per eV and atom at the Fermi level.", "The resistivity times λ is 21.5 × 10⁻¹⁶ Ω m² in the ab plane and 27.6 along c, with a harmonic mean of 23.2."]}, "run_times": {"this_property": ["r²SCAN single point with band energies (9 atoms, 294 k-points, bands at 56 k-points): 14 s on 4 vCPUs (AMD EPYC).", "r²SCAN single point with band energies, 6 runs (9 atoms, 294 k-points): from 6 s (bands at 135 k-points) to 12 s (bands at 780 k-points) on 16 vCPUs (AMD EPYC), summing to 57 s.", "BoltzTraP2, band interpolation and Boltzmann transport, 4 runs (9 atoms, 8 bands): from 3 s (56 irreducible k-points) to 6 s (780 irreducible k-points) on 4 vCPUs (AMD EPYC), summing to 16 s.", "Together these used 17 vCPU-minutes."]}}